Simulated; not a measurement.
{"material": "Rh(001) on MoN(10−10) (δ-MoN structure)", "family": "metal films on conducting carbides and nitrides", "design": {"metal": "Rh(001)", "substrate": "MoN(10-10)"}, "interface": "Rh(001) on MoN(10−10) (δ-MoN structure)", "metal_structure": "fcc", "model": "A clean film on a clean face, at 0 K. It is strained to a common cell with at least six of its atoms to a layer, and never to a smaller one or a multiple of that, even where the two lattices match, so it usually meets the face at many different sites. The work of adhesion is the work to part them, or twice the metal's surface energy if that is less. The contact angle follows from it by the Young–Dupré equation.", "method": "r²SCAN+rVV10 with PAW at 450 eV, in the DFT code. The learned potential PET-MAD searched for the face's reconstruction and the film's placing, and DFT relaxed the lowest that it found, with the ceramic's lower half held and the film's outer layers rigid. There is no dipole correction. Each material's crystal and surface energy, and an insulator's band edges, were calculated once beforehand, and aren't among this design's timed runs.", "check_against_measurements": {"summary": "The work of adhesion was compared with published wetting, mostly read at second hand (Samsonov 1980, Xiao 1996, Nicholas 1998, Frage 2002, and others). Nearly all is of liquid drops, whose works were divided by 0.78, the median ratio of the liquids' measured tensions to the calculated surface energies. Only six pairs on these crystals were scored, too few for a verdict. Changes between Ag, Cu, Co and Ni on TiN were 0.89 J/m² off, against 1.68 for predicting none. The one change of substrate was 2.7 J/m² off, against a single doubtful angle for Co on ZrN, so the least change is supported only for a change of metal. On TiN and TiC, Ag, Cu, Co and Sn came out 0.5 to 1.2 J/m² too high. Pairs that reacted in the laboratory or were disputed were left out, though some are allowed here, such as Co on TiC. The angle was not scored, and the height is unchecked. Those six are all on the rock salt structure. Two that were found later, Cu on Mo₂C and Ag on Ti₂SnC, were missed by 0.1 and 0.2 J/m². The second was calculated to wet fully, so its value is just twice silver's surface energy. The other structures are unchecked, as are films of Sb, Bi and compounds.", "properties": {"work of adhesion": {"bar": "missed, with an error in a change of 1.30 J/m² where at most 0.45 was allowed, on 4 independent changes where 8 were needed", "least_change_taken_as_resolved": "1.5 J/m²"}}}, "work_of_adhesion_J_per_m2": 3.86, "work_to_part_J_per_m2": 3.86, "work_to_part_before_sides_relax_J_per_m2": 4.3, "work_to_part_by_PET_MAD_J_per_m2": 2.73, "given_back_as_sides_relax_J_per_m2": {"film": 0.19, "ceramic": 0.24}, "contact_angle_degrees": 75, "metal_surface_energy_J_per_m2": 3.08, "ceramic_surface_energy_mean_of_both_faces_J_per_m2": 2.47, "first_layer_above_highest_ceramic_atom_angstrom": 1.63, "first_layer_to_nearest_ceramic_atom": {"Rh–N": {"least_angstrom": 1.98, "mean_angstrom": 2.2, "film_atoms": 9, "film_atoms_near_the_least": 8, "near_means_within_angstrom": 0.35}, "Rh–Mo": {"least_angstrom": 2.56, "mean_angstrom": 2.76, "film_atoms": 9, "film_atoms_near_the_least": 7, "near_means_within_angstrom": 0.35}}, "in_the_top_angstrom_of_a_cell_of_the_bare_face": "3 N and 4 Mo", "area_angstrom2": 64.4, "film_principal_strains": [0.0072, -0.0092], "angle_as_laid_between_film_shortest_in_plane_bond_and_face_shortest_repeat_degrees": 45.5, "k_mesh": [3, 3, 1], "crystals": ["MoN is indexed in P63mc, with a = 5.723 Å, c = 5.630 Å, as DFT relaxed it. It started from the Crystallography Open Database's entry 1532798, which PET-MAD relaxed first."], "structure_relaxed_by_PET_MAD": {"cell_angstrom": [[-5.723, 5.63, 0.0], [-5.723, -5.63, 0.0], [0.0, 0.0, 27.235]], "elements": ["N", "N", "N", "N", "Mo", "Mo", "Mo", "Mo", "Mo", "Mo", "Mo", "Mo", "N", "N", "N", "N", "N", "N", "N", "N", "Mo", "Mo", "Mo", "Mo", "Mo", "Mo", "Mo", "Mo", "N", "N", "N", "N", "N", "N", "N", "N", "Mo", "Mo", "Mo", "Mo", "Mo", "Mo", "Mo", "Mo", "N", "N", "N", "N", "N", "N", "N", "N", "Mo", "Mo", "Mo", "Mo", "Mo", "Mo", "Mo", "Mo", "N", "N", "N", "N", "Rh", "Rh", "Rh", "Rh", "Rh", "Rh", "Rh", "Rh", "Rh", "Rh", "Rh", "Rh", "Rh", "Rh", "Rh", "Rh", "Rh", "Rh", "Rh", "Rh", "Rh", "Rh", "Rh", "Rh", "Rh", "Rh", "Rh", "Rh", "Rh", "Rh", "Rh", "Rh", "Rh", "Rh", "Rh", "Rh"], "positions_angstrom": [[-4.288, 4.186, 5.59], [-4.288, -1.444, 5.59], [-7.148, -1.434, 5.5], [-7.148, 4.196, 5.5], [-8.536, -2.805, 6.243], [-8.536, 2.825, 6.243], [-5.752, -0.058, 6.238], [-5.752, 5.572, 6.238], [-5.762, -2.807, 6.262], [-5.762, 2.823, 6.262], [-2.816, -0.052, 6.24], [-8.539, -0.052, 6.24], [-1.422, 1.383, 5.604], [-7.145, 1.383, 5.604], [-4.288, 1.391, 6.772], [-10.011, 1.391, 6.772], [-5.728, -1.382, 7.83], [-5.728, 4.248, 7.83], [-8.572, -1.468, 7.829], [-2.849, -1.468, 7.829], [-4.236, 0.009, 8.526], [-9.959, 0.009, 8.526], [-1.493, 0.021, 8.553], [-7.216, 0.021, 8.553], [-4.334, 2.782, 8.55], [-4.334, -2.847, 8.55], [-7.099, -2.838, 8.59], [-7.099, 2.792, 8.59], [-5.723, -4.354, 9.42], [-5.723, 1.276, 9.42], [-2.862, 1.454, 9.421], [-8.585, 1.454, 9.421], [-7.145, -1.462, 10.281], [-1.435, -1.444, 10.279], [-10.025, -1.355, 10.257], [-4.29, -1.368, 10.257], [-5.633, -2.833, 11.087], [-5.636, 2.804, 11.083], [-8.496, -0.009, 11.137], [-2.79, 0.002, 11.178], [-8.679, -2.8, 11.15], [-2.941, -2.81, 11.182], [-5.804, -0.052, 11.137], [-5.804, 5.582, 11.144], [-4.318, 1.376, 11.908], [-4.305, -4.295, 11.919], [-7.137, -4.153, 11.916], [-7.129, 1.439, 11.906], [-8.592, -1.395, 12.714], [-2.865, -1.399, 12.778], [-5.68, -1.399, 14.152], [-5.78, 4.23, 14.156], [-1.402, 0.031, 13.499], [-7.159, -0.012, 13.566], [-4.338, 0.014, 13.5], [-10.024, -0.023, 13.597], [-7.154, -2.773, 13.577], [-7.119, 2.816, 13.489], [-4.298, 2.845, 13.56], [-4.327, -2.827, 13.492], [-2.873, 1.38, 14.163], [-8.582, 1.463, 14.16], [-5.73, -4.211, 14.37], [-5.728, 1.416, 14.367], [-10.541, 4.231, 15.981], [-8.6, 6.165, 15.992], [-12.411, 2.361, 16.134], [-8.583, 2.309, 15.986], [-6.641, 4.24, 15.984], [-10.497, 0.478, 16.139], [-12.404, 6.11, 16.145], [-10.503, 7.993, 16.143], [-14.316, 4.236, 15.759], [-12.423, 4.236, 17.942], [-10.473, 6.088, 17.974], [-8.592, 8.016, 17.938], [-10.472, 2.386, 17.971], [-8.593, 4.238, 17.875], [-6.713, 6.089, 17.973], [-8.592, 0.458, 17.937], [-6.714, 2.386, 17.974], [-4.762, 4.236, 17.944], [-10.5, 4.237, 19.841], [-8.593, 6.113, 19.841], [-12.408, 2.36, 19.841], [-8.593, 2.36, 19.841], [-6.685, 4.237, 19.841], [-10.5, 0.484, 19.841], [-12.408, 6.113, 19.841], [-10.5, 7.99, 19.841], [-14.316, 4.237, 19.841], [-12.408, 4.237, 21.736], [-10.5, 6.113, 21.736], [-8.593, 7.99, 21.736], [-10.5, 2.36, 21.736], [-8.593, 4.237, 21.736], [-6.685, 6.113, 21.736], [-8.593, 0.484, 21.736], [-6.685, 2.36, 21.736], [-4.777, 4.237, 21.736]]}, "structure_relaxed_by_DFT": {"cell_angstrom": [[-5.723, 5.63, 0.0], [-5.723, -5.63, 0.0], [0.0, 0.0, 27.235]], "elements": ["N", "N", "N", "N", "Mo", "Mo", "Mo", "Mo", "Mo", "Mo", "Mo", "Mo", "N", "N", "N", "N", "N", "N", "N", "N", "Mo", "Mo", "Mo", "Mo", "Mo", "Mo", "Mo", "Mo", "N", "N", "N", "N", "N", "N", "N", "N", "Mo", "Mo", "Mo", "Mo", "Mo", "Mo", "Mo", "Mo", "N", "N", "N", "N", "N", "N", "N", "N", "Mo", "Mo", "Mo", "Mo", "Mo", "Mo", "Mo", "Mo", "N", "N", "N", "N", "Rh", "Rh", "Rh", "Rh", "Rh", "Rh", "Rh", "Rh", "Rh", "Rh", "Rh", "Rh", "Rh", "Rh", "Rh", "Rh", "Rh", "Rh", "Rh", "Rh", "Rh", "Rh", "Rh", "Rh", "Rh", "Rh", "Rh", "Rh", "Rh", "Rh", "Rh", "Rh", "Rh", "Rh", "Rh", "Rh"], "positions_angstrom": [[-4.288, 4.186, 5.59], [-4.288, -1.444, 5.59], [-7.148, -1.434, 5.5], [-7.148, 4.196, 5.5], [-8.536, -2.805, 6.243], [-8.536, 2.825, 6.243], [-5.752, -0.058, 6.238], [-5.752, 5.572, 6.238], [-5.762, -2.807, 6.262], [-5.762, 2.823, 6.262], [-2.816, -0.052, 6.24], [-8.539, -0.052, 6.24], [-1.422, 1.383, 5.604], [-7.145, 1.383, 5.604], [-4.288, 1.391, 6.772], [-10.011, 1.391, 6.772], [-5.728, -1.382, 7.83], [-5.728, 4.248, 7.83], [-8.572, -1.468, 7.829], [-2.849, -1.468, 7.829], [-4.236, 0.009, 8.526], [-9.959, 0.009, 8.526], [-1.493, 0.021, 8.553], [-7.216, 0.021, 8.553], [-4.334, 2.782, 8.55], [-4.334, -2.847, 8.55], [-7.099, -2.838, 8.59], [-7.099, 2.792, 8.59], [-5.723, -4.354, 9.42], [-5.723, 1.276, 9.42], [-2.862, 1.454, 9.421], [-8.585, 1.454, 9.421], [-7.138, -1.45, 10.255], [-1.444, -1.426, 10.275], [-10.029, -1.374, 10.218], [-4.284, -1.387, 10.24], [-5.669, -2.843, 11.04], [-5.645, 2.799, 11.04], [-8.522, -0.015, 11.066], [-2.82, -0.005, 11.148], [-8.647, -2.815, 11.076], [-2.911, -2.821, 11.139], [-5.808, -0.048, 11.099], [-5.78, 5.586, 11.103], [-4.32, 1.404, 11.874], [-4.3, -4.297, 11.878], [-7.147, -4.16, 11.875], [-7.134, 1.409, 11.873], [-8.599, -1.39, 12.649], [-2.869, -1.398, 12.824], [-5.647, -1.404, 14.096], [-5.817, 4.231, 14.101], [-1.423, 0.039, 13.429], [-7.15, -0.019, 13.546], [-4.322, 0.024, 13.415], [-10.042, -0.021, 13.569], [-7.142, -2.774, 13.539], [-7.133, 2.808, 13.402], [-4.31, 2.859, 13.538], [-4.312, -2.83, 13.412], [-2.878, 1.378, 14.121], [-8.584, 1.477, 14.121], [-5.734, -4.209, 14.297], [-5.729, 1.414, 14.304], [-10.522, 4.23, 15.896], [-8.593, 6.164, 15.916], [-12.424, 2.381, 16.04], [-8.586, 2.3, 15.92], [-6.659, 4.23, 15.901], [-10.477, 0.445, 16.053], [-12.42, 6.077, 16.046], [-10.481, 8.015, 16.043], [-14.312, 4.234, 15.593], [-12.409, 4.23, 17.884], [-10.475, 6.088, 17.875], [-8.589, 7.998, 17.875], [-10.476, 2.376, 17.873], [-8.591, 4.233, 17.797], [-6.705, 6.088, 17.874], [-8.588, 0.464, 17.877], [-6.704, 2.375, 17.874], [-4.77, 4.228, 17.887], [-10.498, 4.231, 19.755], [-8.59, 6.107, 19.755], [-12.406, 2.354, 19.755], [-8.59, 2.354, 19.755], [-6.682, 4.231, 19.755], [-10.498, 0.478, 19.755], [-12.406, 6.107, 19.755], [-10.498, 7.984, 19.755], [-14.313, 4.231, 19.755], [-12.406, 4.231, 21.649], [-10.498, 6.107, 21.649], [-8.59, 7.984, 21.649], [-10.498, 2.354, 21.649], [-8.59, 4.231, 21.649], [-6.682, 6.107, 21.649], [-8.59, 0.478, 21.649], [-6.682, 2.354, 21.649], [-4.774, 4.231, 21.649]]}, "run_times": ["search of a film's placings with PET-MAD (100 atoms): 106 s on 16 vCPUs (AMD EPYC).", "r²SCAN+rVV10 relaxation of a slab, 5 runs (36 to 100 atoms): 32 to 208 s each on 16 vCPUs (AMD EPYC, Intel Xeon)."]}